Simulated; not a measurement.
{"formula": "Cu3AsO4", "space_group": "P-43m", "property": "phonon spectrum", "method": {"name": "harmonic phonons by finite displacements in r²SCAN", "program": "Our DFT code for the forces and phonopy 4.13 for the interpolation, with our own scripts for the force constants and sums", "known_error": "In our tests of r²SCAN, 11 of 136 crystals with a measured structure had an imaginary mode, and in 7 crystals whose lowest mode was at 20i to 73i cm⁻¹, VASP's lay within 9 cm⁻¹ of it."}, "notes": ["The force constants are from frozen waves at 5 distinct wavevectors, on a superlattice that is at least 12 Å across.", "The electrons are smeared by 0.15 eV, which weakens any anomaly that comes from the Fermi surface.", "The zone's boundary is listed only where a wave doubles the cell.", "In a metal an imaginary mode can depend on the functional: in our test on a compound without moments, one of about 70i cm⁻¹ in r²SCAN was a real 75 in PBEsol.", "The k-points can move a metal's low modes far: in our tests a denser mesh raised one by half in one metal, and made a large imaginary one real in another.", "The dispersion's lines are in the reciprocal axes of the conventional cell, and run from Γ up to the wave that doubles the primitive cell. A point with * is interpolated, which is least sure for the lowest branches, and can make a real mode imaginary.", "A negative frequency is an imaginary one.", "The remaining notes are on the crystal's structure and ground state.", "r²SCAN binds monovalent Cu in oxides too weakly against divalent Cu and the metal, by about 0.1 eV for each Cu atom in our test against measurement. So it makes Cu₂O unstable against CuO and Cu, though the real one is stable.", "r²SCAN puts Cu's and Ag's filled d levels too high, so such a compound's gap is typically 0.8 to 1.5 eV too narrow, and can close."], "caution": "Some of these results are doubtful; see the notes after them.", "values": {"has_imaginary_modes": true, "most_imaginary_frequency_cm-1": -122, "most_imaginary_at": "M", "highest_frequency_cm-1": 726, "optical_frequencies_at_gamma_cm-1": [-99, -99, -99, 56, 56, 56, 175, 175, 175, 311, 311, 311, 311, 311, 311, 392, 392, 652, 706, 706, 706], "frequencies_at_zone_boundary_cm-1": {"M": [-122, -92, -84, 43, 43, 89, 96, 96, 96, 144, 164, 200, 200, 291, 291, 339, 351, 351, 380, 380, 639, 710, 713, 713], "X": [-95, -89, -89, 37, 37, 85, 100, 100, 141, 144, 144, 168, 246, 246, 315, 334, 348, 348, 371, 392, 637, 703, 703, 726], "R": [-95, -95, -56, 38, 38, 38, 70, 70, 70, 214, 214, 214, 260, 260, 260, 280, 280, 384, 384, 384, 645, 710, 710, 710]}, "dispersion_cm-1": {"(ζ, 0, 0)": {"ζ = 0": [-99, -99, -99, 0, 0, 0, 56, 56, 56, 175, 175, 175, 311, 311, 311, 311, 311, 311, 392, 392, 652, 706, 706, 706], "ζ = 1/8*": [-97, -97, -97, 22, 22, 45, 57, 57, 62, 173, 173, 176, 291, 291, 311, 313, 326, 326, 390, 392, 649, 706, 706, 710], "ζ = 1/4*": [-96, -92, -92, 37, 37, 65, 65, 73, 88, 165, 165, 177, 270, 270, 313, 320, 338, 338, 384, 392, 643, 704, 704, 717], "ζ = 3/8*": [-95, -90, -90, 38, 38, 82, 86, 86, 124, 153, 153, 174, 253, 253, 315, 329, 346, 346, 375, 392, 639, 703, 703, 723], "ζ = 1/2": [-95, -89, -89, 37, 37, 85, 100, 100, 141, 144, 144, 168, 246, 246, 315, 334, 348, 348, 371, 392, 637, 703, 703, 726]}, "(ζ, ζ, 0)": {"ζ = 0": [-99, -99, -99, 0, 0, 0, 56, 56, 56, 175, 175, 175, 311, 311, 311, 311, 311, 311, 392, 392, 652, 706, 706, 706], "ζ = 1/8*": [-98, -95, -94, 23, 33, 56, 59, 60, 72, 170, 173, 175, 279, 286, 308, 318, 331, 333, 389, 391, 647, 705, 707, 711], "ζ = 1/4*": [-100, -91, -88, 36, 58, 59, 72, 85, 122, 161, 169, 173, 234, 273, 301, 331, 345, 349, 383, 385, 640, 704, 709, 717], "ζ = 3/8*": [-112, -91, -85, 41, 58, 70, 84, 96, 136, 143, 164, 188, 203, 279, 294, 338, 351, 357, 379, 379, 639, 706, 712, 717], "ζ = 1/2": [-122, -92, -84, 43, 43, 89, 96, 96, 96, 144, 164, 200, 200, 291, 291, 339, 351, 351, 380, 380, 639, 710, 713, 713]}, "(ζ, ζ, ζ)": {"ζ = 0": [-99, -99, -99, 0, 0, 0, 56, 56, 56, 175, 175, 175, 311, 311, 311, 311, 311, 311, 392, 392, 652, 706, 706, 706], "ζ = 1/8*": [-96, -96, -91, 27, 27, 58, 67, 67, 85, 169, 173, 173, 277, 277, 304, 323, 336, 336, 389, 389, 645, 707, 707, 712], "ζ = 1/4": [-95, -95, -86, 32, 32, 63, 93, 93, 130, 170, 170, 171, 247, 247, 287, 343, 343, 349, 383, 383, 639, 708, 708, 717], "ζ = 3/8*": [-95, -95, -79, 35, 35, 68, 85, 85, 92, 195, 195, 204, 239, 239, 268, 318, 318, 374, 383, 383, 642, 710, 710, 714], "ζ = 1/2": [-95, -95, -56, 38, 38, 38, 70, 70, 70, 214, 214, 214, 260, 260, 260, 280, 280, 384, 384, 384, 645, 710, 710, 710]}}, "density_of_states": {"bin_width_cm-1": 40, "percent_of_modes": [4, 10, 8, 4, 10, 4, 5, 5, 10, 10, 0, 0, 0, 0, 0, 3, 1, 12, 1], "percent_imaginary": 12.5}, "mean_frequency_cm-1": null, "zero_point_energy_meV_per_atom": null, "vibrational_entropy_J_per_K_mol_atoms": null, "isochoric_heat_capacity_J_per_K_mol_atoms": null}, "structure": {"cell": {"a": 4.577}, "sites": [["Cu", "3c", 0, 0.5, 0.5], ["As", "1a", 0, 0, 0], ["O", "4e", 0.2167, 0.2167, 0.2167]], "relaxed_in": "r²SCAN", "starting_structure": "a calculated one from the Open Quantum Materials Database"}, "ground_state": {"method": "r²SCAN", "program": "our DFT code", "energy_above_hull_meV_per_atom": 161, "magnetic_order": "none"}, "notes_on_the_results": {"notes": ["The imaginary modes weren't calculated again with more k-points, although too few can make one where the bands are steep.", "There are imaginary modes at 5 of the 5 wavevectors that were calculated. The lowest calculated mode is 122i cm⁻¹ at M. It has 82% of its kinetic energy on Cu and 18% on O. Cu moves furthest. So the crystal, as calculated, would distort at 0 K, unless zero-point motion prevents it. Heat can make such a structure stable, which harmonic phonons can't show.", "The sums over the modes don't count as values, since they need every mode to be real. With every imaginary mode, which is 12.5% of all, taken as a real one of the same size, the sums over the zone give a mean frequency of 275 cm⁻¹, a zero-point energy of 51.1 meV per atom, and at 298 K an entropy of 28.9 and a heat capacity of 20.7 J/(K·mol of atoms). The lowest gap in the spectrum runs from 392 to 637 cm⁻¹.", "It's calculated as a metal, without LO–TO splitting, so if the real crystal has a gap, the top of each band of modes may be too low."]}, "run_times": {"this_property": ["Our DFT code, r²SCAN single point (8 atoms, 1,024 k-points): 13 s on 4 vCPUs (AMD EPYC).", "Our DFT code, r²SCAN single point, 20 runs: from 15 s (8 atoms, 1,024 k-points) to 2.1 min (32 atoms, 256 k-points) on 16 vCPUs (AMD EPYC), summing to 21 min.", "phonopy, phonon spectrum and thermal properties from given force constants (8 atoms): 1 s on 4 vCPUs (AMD EPYC).", "phonopy, phonon density of states from given force constants (8 atoms): 1 s on 4 vCPUs (AMD EPYC).", "phonopy, phonon dispersion from given force constants (8 atoms): 1 s on 4 vCPUs (AMD EPYC).", "Together these used 5.6 vCPU-hours."]}}